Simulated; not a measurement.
{"formula": "V2RhC", "space_group": "R3m", "property": "plasma frequency and Fermi velocity", "method": {"name": "r²SCAN", "program": "The DFT code and BoltzTraP2 26.3.1", "known_error": "In our tests on 28 metals, its plasma frequencies missed the measured ones by 13% in the median and were mostly too high, most of all in the magnets Fe and FeSn, at 1.7 and 2.6 times the measured."}, "notes": ["BoltzTraP2 interpolated the bands from 515 irreducible k-points. The sums over the Fermi surface are at 300 K, without spin–orbit coupling. The plasma frequency is Drude's, unscreened. All electrons are taken to have one mean free path λ, which isn't calculated. Correlations that make electrons heavier are left out."], "values": {"plasma_frequency_eV": 4.09, "rms_fermi_velocity_1e5_m_per_s": 3.28, "resistivity_times_mean_free_path_1e-16_ohm_m2": 11.3, "lowest_plasma_frequency_eV": 2.59, "highest_plasma_frequency_eV": 4.67, "resistivity_times_mean_free_path_along_best_axis_1e-16_ohm_m2": 8.94, "resistivity_times_mean_free_path_along_worst_axis_1e-16_ohm_m2": 23.7}, "structure": {"cell": {"a": 2.853, "c": 19.343}, "sites": [["V", "3a", 0, 0, 0], ["V", "3a", 0, 0, 0.2164], ["Rh", "3a", 0, 0, 0.44], ["C", "3a", 0, 0, 0.6081]], "relaxed_in": "r²SCAN", "starting_structure": "a calculated one from the Alexandria database"}, "ground_state": {"method": "r²SCAN", "program": "dft", "energy_above_hull_meV_per_atom": 28, "magnetic_order": "none"}, "notes_on_the_results": {"notes": ["The plasma frequency is 4.67 eV in the ab plane and 2.59 along c, with a root mean square of 4.09. On their own k-mesh, these sums have 0.68 states per eV and atom at the Fermi level.", "The resistivity times λ is 8.94 × 10⁻¹⁶ Ω m² in the ab plane and 23.7 along c, with a harmonic mean of 11.3."]}, "run_times": {"this_property": ["r²SCAN single point with band energies, 3 runs (4 atoms, 968 k-points): from 14 s (bands at 198 k-points) to 23 s (bands at 515 k-points) on 4 vCPUs (Intel Xeon), summing to 55 s.", "BoltzTraP2, band interpolation and Boltzmann transport, 2 runs (4 atoms, 5 bands): 5 s (198 irreducible k-points) and 5 s (515 irreducible k-points) on 4 vCPUs (AMD EPYC).", "Together these used 4.3 vCPU-minutes."]}}